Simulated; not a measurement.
{"formula": "Mn2SiS4", "space_group": "Pnma", "property": "magnetic ground state among collinear orders", "method": {"name": "r²SCAN", "program": "dft", "known_error": "On insulators without a U in our tests, it told rightly whether a magnet has a net moment or is an antiferromagnet in 124 of 135, missed measured ordered moments by 0.4 μB on average, and gave an order to 9 of 22 that really have none. Its competing phases and elements may have used one too. Put on one zero, their energies agreed within 0.13 meV per atom in nine of ten, but about one magnetic run in fifty ended in another state."}, "notes": ["The moments are spins alone, and a site's is that within a sphere whose radius is about 0.4 of its atom's shortest bond.", "A label such as Mn1 counts that element's sites, in the structure's order."], "caution": "Some of these results are doubtful; see the notes after them.", "structure": {"cell": {"a": 12.618, "b": 7.379, "c": 5.921}, "sites": [["Mn", "4a", 0, 0, 0], ["Mn", "4c", 0.2293, 0.25, 0.4904], ["Si", "4c", 0.4102, 0.25, 0.9074], ["S", "4c", 0.0663, 0.25, 0.7373], ["S", "4c", 0.4075, 0.25, 0.2629], ["S", "8d", 0.1669, 0.5225, 0.2538]], "relaxed_in": "r²SCAN", "starting_structure": "a measured one from the Crystallography Open Database"}, "values": {"magnetic_order": "antiferromagnetic", "kind_of_order_is_decided_in_this_method": true, "net_moment_μB_per_formula_unit": 0.0, "site_moments_μB": {"Mn1": [4.34, -4.34], "Mn2": [4.32, -4.32], "S1": [0.03, -0.03], "S2": [0.06, -0.06]}, "list_of_orders": [{"order": "the ground state's order (spins opposed in none of the Mn1–Mn1 pairs at 3.72 Å, none of the Mn1–Mn2 pairs at 3.89 Å, all at 4.53 Å, all of the Mn2–Mn2 pairs at 4.78 Å and half of the Mn1–Mn1 pairs at 7.01 Å)", "energy_meV_per_magnetic_atom": -61}, {"order": "spins opposed in half of the Mn1–Mn1 pairs at 3.72 Å, 1/4 of the Mn1–Mn2 pairs at 3.89 Å, 3/4 at 4.53 Å, all of the Mn2–Mn2 pairs at 4.78 Å and half of the Mn1–Mn1 pairs at 7.01 Å", "energy_meV_per_magnetic_atom": -55}, {"order": "spins opposed in none of the Mn1–Mn1 pairs at 3.72 Å, all of the Mn1–Mn2 pairs at 3.89 Å, all at 4.53 Å, none of the Mn2–Mn2 pairs at 4.78 Å and none of the Mn1–Mn1 pairs at 7.01 Å", "energy_meV_per_magnetic_atom": -53}, {"order": "spins opposed in all of the Mn1–Mn1 pairs at 3.72 Å, half of the Mn1–Mn2 pairs at 3.89 Å, half at 4.53 Å, all of the Mn2–Mn2 pairs at 4.78 Å and half of the Mn1–Mn1 pairs at 7.01 Å", "energy_meV_per_magnetic_atom": -52}, {"order": "parallel spins", "energy_meV_per_magnetic_atom": 0}]}, "measured": ["The measured magnetic order is antiferromagnetic, at 2 K, from magnetisation curves, on a polycrystal (Nhalil et al., arXiv:1905.01037, 2019).", "A real order can be non-collinear, or repeat over a longer distance than any of the few arrangements that are calculated."], "ground_state": {"method": "r²SCAN", "program": "dft", "energy_above_hull_meV_per_atom": 0}, "notes_on_the_results": {"notes": ["By their coarse meshes of k-points, the list's energies can be several meV off.", "Spins are parallel out to 3.88 Å, and opposed in all of the Mn1–Mn2 pairs at 4.50 Å and in all at 4.57 Å. The spins form alternating (001) layers, 3.0 Å apart.", "This is the lowest state found from 37 collinear starts. The list's distances and energies, per Mn, are from rougher runs with fewer k-points, on the structure relaxed from parallel spins. With the two compared states relaxed and with the full k-points, this state lies 65 meV per Mn below parallel spins. The list leaves out further states, from −51 up.", "Without a U, the gap in r²SCAN of a compound with moments on an open d shell can be several times too narrow."]}}